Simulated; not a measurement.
{"formula": "IrNb3S8", "space_group": "C2/c", "property": "Bader charges", "method": {"name": "r²SCAN+rVV10, with Bader's analysis of the density", "program": "our DFT code", "known_error": "In our tests on over 100 crystals, our DFT code's and VASP's mean charges of an element differed by 0.01 e in the median, and by about 0.3 e at most, in perchlorates, where our DFT code's match a calculation with all the electrons."}, "notes": ["Sites are numbered by element in the order of the structure's list, and are given only where an element's atoms differ by 0.05 e or more.", "A Bader charge is not an oxidation state: in a salt it's usually smaller, and in an alloy it also counts how the atoms share the space.", "Our own script averages the atoms' charges, and gives any maximum of the density on a bond between two like atoms of a non-metal or metalloid to those atoms.", "Electrons between the atoms, as in an electride, count as an atom's unless the density has a maximum there.", "The values leave out spin–orbit coupling."], "values": {"mean_charges_e": {"Ir": 0.45, "Nb": 1.85, "S": -0.75}, "charges_of_unlike_sites_e": {"S1": -0.69, "S2": -0.89, "S3": -0.71, "S4": -0.7}, "mean_basin_volumes_Å3": {"Ir": 15.2, "Nb": 11.9, "S": 22.6}}, "structure": {"cell": {"a": 11.609, "b": 6.746, "c": 13.129, "beta": 115.82}, "sites": [["Ir", "4e", 0, 0.0838, 0.25], ["Nb", "4e", 0, 0.6401, 0.25], ["Nb", "8f", 0.2362, 0.1072, 0.7509], ["S", "8f", 0.0985, 0.1348, 0.124], ["S", "8f", 0.1047, 0.3623, 0.6217], ["S", "8f", 0.1334, 0.3518, 0.36], ["S", "8f", 0.1519, 0.1349, 0.8896]], "relaxed_in": "r²SCAN+rVV10", "starting_structure": "a calculated one from the Materials Project"}, "ground_state": {"method": "r²SCAN+rVV10", "program": "our DFT code", "energy_above_hull_meV_per_atom": 54, "magnetic_order": "none"}, "run_times": {"this_property": ["Our DFT code, r²SCAN+rVV10 single point with Bader charges (24 atoms, 240 k-points): 39 s on 16 vCPUs (AMD EPYC)."]}}